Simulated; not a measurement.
{"material": "amorphous ZrO₂ on SiGe", "family": "amorphous insulators on silicon, germanium and other cubic channels", "design": {"channel": "SiGe", "host": "Zr", "guest": null, "share": 0.4, "nitrogen": 0}, "what": "one periodic stack of amorphous ZrO₂ and SiGe(001), with two interfaces", "formula": "Zr38Ge44O92Si44", "method": "A stack is periodic, with two abrupt interfaces on SiGe(001), and has no native oxide, interlayer, hydrogen or fixed charge. The insulator has just enough extra anions to take the electrons of the faces' cut bonds. The channel is an unstrained, ordered cell of eight atoms, and not a random alloy. The insulator was melted and quenched between the faces by the learned potential PET-MAD, with every mass set to 25 u, under restraints that keep the channel whole, its back bonds free of anions, the anions apart and the film unpolarised. Then r²SCAN relaxed it for up to about eight steps at one k-point, with the channel's inner planes held, and lined up the two sides by the potentials at their atoms. The insulator's edges are medians over 6 cells of the glass alone, which PET-MAD quenched and r²SCAN relaxed. They are from PBE0 with 1/ε∞ of exact exchange, in one snapshot of PET-MAD's zero-point and 300 K vibrations. The channel's edges are HSE06's at r²SCAN's lattice, with the valence edge raised as spin–orbit coupling raises r²SCAN's. The code is our DFT code, but for the channel's lattice and spin–orbit shift and the glass's ε∞, which are VASP's.", "check_against_measurements": {"summary": "This method failed its check, against internal photoemission from one group on 12 channels and photoemission from seven groups on silicon. Between channels, a change in the insulator's conduction edge over the channel's valence edge was 0.68 eV off (root mean square), where 0.5 was allowed and predicting no change gives 0.70. A change of insulator was 0.69 eV off for electrons, against 0.64, and 0.87 for holes, against 0.92. Without silica, both were about twice as far off as predicting no change. Against internal photoemission, the conduction edges of insulators other than silica lay 0.5 eV too low on silicon, on average, and 0.5 eV too high on germanium. Barriers for holes were 0.7 eV too high on average, and Al₂O₃'s and HfO₂'s on silicon 0.9 to 2.3 eV too high. Nine of the alloy channels weren't compared, SiGe among them. The channel's gap, which the barrier for electrons subtracts, is unchecked, as are the density, the permittivity and the bonds.", "properties": {}}, "caveats": ["The potential feels no long-range field, and it sets where the ions near the interface end up, and so the interface's dipole. Melting eight pairs again in r²SCAN moved their mean barriers by up to 0.7 eV, and the standard errors leave that out.", "A stack has a gap if r²SCAN gives it over 0.3 eV at its one k-point. The others are averaged in, and the mean is unsound if they are the majority.", "By our own rule, a cell is partly crystallised if its cations' strongest Bragg peak is over half a perfect crystal's. Glassy ones have 0.15 to 0.4 of it, and some lie between.", "The hybrid's gaps of these glasses can miss those of real films by about 2 eV either way. Silica's is 9.9 eV against a measured 8.9 (Afanas'ev and Stesmans, 2000)."], "this_stack": {"electron_barrier_ev": 1.653, "hole_barrier_ev": 2.914, "r2scan_gap_at_one_k_point_ev": 1.017}, "mean_of_all_stacks": {"electron_barrier_ev": 1.451, "hole_barrier_ev": 3.116, "percent_with_a_gap": 100.0}, "partly_crystallised": false, "strongest_bragg_peak_of_the_cations": 0.264, "mean_atom_of_the_channel_faces": {"bonds_to_insulator_anions": 2.0, "bonds_to_insulator_cations": 0.0, "bonds_along_the_face": 0.0, "share_with_under_four_bonds": 0.0}, "largest_force_left_ev_angstrom": 0.108, "quench_ps": 13.8, "structure_from_learned_potential": {"lattice_angstrom": [[11.106, 0.0, 0.0], [0.0, 11.106, 0.0], [0.0, 0.0, 29.975]], "sites_fractional": [["Si", 0.9788, 0.9639, 0.4691], ["Ge", 0.2617, 0.2835, 0.4587], ["Si", 0.969, 0.4815, 0.4661], ["Ge", 0.2763, 0.7789, 0.4636], ["Si", 0.4817, 0.9907, 0.4681], ["Ge", 0.7476, 0.2762, 0.4687], ["Si", 0.4841, 0.4769, 0.4629], ["Ge", 0.7412, 0.7727, 0.468], ["Si", 0.1118, 0.3875, 0.4162], ["Ge", 0.377, 0.127, 0.4194], ["Si", 0.1182, 0.8731, 0.4187], ["Ge", 0.3866, 0.629, 0.4192], ["Si", 0.6164, 0.3745, 0.4148], ["Ge", 0.8784, 0.124, 0.4257], ["Si", 0.6123, 0.8854, 0.4179], ["Ge", 0.8693, 0.6289, 0.4215], ["Si", 0.0, 0.2473, 0.3732], ["Ge", 0.2442, 0.0027, 0.3727], ["Si", 0.9997, 0.7464, 0.3724], ["Ge", 0.248, 0.5081, 0.3721], ["Si", 0.5006, 0.2453, 0.3703], ["Ge", 0.7491, 0.0056, 0.3737], ["Si", 0.5052, 0.7516, 0.371], ["Ge", 0.7458, 0.5034, 0.3718], ["Si", 0.1223, 0.125, 0.3242], ["Ge", 0.3778, 0.375, 0.3242], ["Si", 0.1223, 0.625, 0.3242], ["Ge", 0.3778, 0.875, 0.3242], ["Si", 0.6223, 0.125, 0.3242], ["Ge", 0.8778, 0.375, 0.3242], ["Si", 0.6223, 0.625, 0.3242], ["Ge", 0.8778, 0.875, 0.3242], ["Si", 0.0027, 0.0, 0.2779], ["Ge", 0.2472, 0.25, 0.2779], ["Si", 0.0027, 0.5, 0.2779], ["Ge", 0.2472, 0.75, 0.2779], ["Si", 0.5027, 0.0, 0.2779], ["Ge", 0.7472, 0.25, 0.2779], ["Si", 0.5027, 0.5, 0.2779], ["Ge", 0.7472, 0.75, 0.2779], ["Si", 0.1223, 0.375, 0.2316], ["Ge", 0.3778, 0.125, 0.2316], ["Si", 0.1223, 0.875, 0.2316], ["Ge", 0.3778, 0.625, 0.2316], ["Si", 0.6223, 0.375, 0.2316], ["Ge", 0.8778, 0.125, 0.2316], ["Si", 0.6223, 0.875, 0.2316], ["Ge", 0.8778, 0.625, 0.2316], ["Si", 0.0027, 0.25, 0.1853], ["Ge", 0.2472, 0.0, 0.1853], ["Si", 0.0027, 0.75, 0.1853], ["Ge", 0.2472, 0.5, 0.1853], ["Si", 0.5027, 0.25, 0.1853], ["Ge", 0.7472, 0.0, 0.1853], ["Si", 0.5027, 0.75, 0.1853], ["Ge", 0.7472, 0.5, 0.1853], ["Si", 0.1223, 0.125, 0.1389], ["Ge", 0.3778, 0.375, 0.1389], ["Si", 0.1223, 0.625, 0.1389], ["Ge", 0.3778, 0.875, 0.1389], ["Si", 0.6223, 0.125, 0.1389], ["Ge", 0.8778, 0.375, 0.1389], ["Si", 0.6223, 0.625, 0.1389], ["Ge", 0.8778, 0.875, 0.1389], ["Si", 0.0047, 0.9992, 0.0927], ["Ge", 0.2586, 0.2417, 0.0908], ["Si", 0.0076, 0.4952, 0.0917], ["Ge", 0.2557, 0.746, 0.0924], ["Si", 0.5053, 0.997, 0.0928], ["Ge", 0.7523, 0.2534, 0.0906], ["Si", 0.5066, 0.4989, 0.0915], ["Ge", 0.7602, 0.7412, 0.0919], ["Si", 0.1382, 0.3729, 0.0462], ["Ge", 0.3877, 0.1121, 0.0411], ["Si", 0.1221, 0.8659, 0.0483], ["Ge", 0.4026, 0.6376, 0.045], ["Si", 0.6222, 0.3747, 0.0426], ["Ge", 0.9005, 0.1412, 0.046], ["Si", 0.6346, 0.8764, 0.0503], ["Ge", 0.8779, 0.6042, 0.042], ["Si", 0.0555, 0.2287, 0.9967], ["Ge", 0.2367, 0.989, 0.997], ["Si", 0.0394, 0.71, 0.0032], ["Ge", 0.262, 0.5155, 0.0038], ["Si", 0.5355, 0.2202, 0.9974], ["Ge", 0.7527, 0.0202, 0.0091], ["Si", 0.5454, 0.7505, 0.997], ["Ge", 0.7082, 0.5099, 0.9844], ["O", 0.1805, 0.5938, 0.8853], ["O", 0.2657, 0.0554, 0.7637], ["O", 0.0088, 0.7682, 0.9538], ["Zr", 0.9206, 0.1802, 0.6228], ["Zr", 0.1544, 0.576, 0.6498], ["Zr", 0.6473, 0.529, 0.7574], ["Zr", 0.9054, 0.3809, 0.9106], ["O", 0.597, 0.7846, 0.6607], ["O", 0.9805, 0.9607, 0.6195], ["O", 0.1332, 0.4647, 0.5953], ["Zr", 0.4437, 0.4135, 0.9064], ["Zr", 0.6345, 0.1708, 0.9018], ["O", 0.6711, 0.1103, 0.8342], ["Zr", 0.2919, 0.1705, 0.8315], ["O", 0.2305, 0.7281, 0.5165], ["O", 0.2983, 0.2812, 0.7075], ["O", 0.0186, 0.3884, 0.8533], ["Zr", 0.8898, 0.9365, 0.5617], ["Zr", 0.185, 0.4782, 0.8347], ["O", 0.6755, 0.2739, 0.5232], ["O", 0.3015, 0.3452, 0.8632], ["O", 0.5273, 0.6375, 0.7255], ["O", 0.8676, 0.382, 0.4794], ["O", 0.0183, 0.2987, 0.9522], ["O", 0.1057, 0.8536, 0.7765], ["Zr", 0.1627, 0.039, 0.637], ["O", 0.205, 0.357, 0.7778], ["O", 0.9544, 0.3631, 0.7502], ["O", 0.6207, 0.4764, 0.9308], ["O", 0.498, 0.2567, 0.9462], ["O", 0.0174, 0.537, 0.5125], ["O", 0.4431, 0.185, 0.7885], ["Zr", 0.7992, 0.0189, 0.731], ["O", 0.562, 0.5157, 0.5056], ["Zr", 0.0129, 0.9763, 0.8214], ["Zr", 0.6161, 0.4339, 0.5629], ["O", 0.1394, 0.1146, 0.9832], ["O", 0.3962, 0.8193, 0.7701], ["O", 0.5513, 0.0542, 0.5089], ["O", 0.1988, 0.2491, 0.5107], ["O", 0.8473, 0.4991, 0.9555], ["O", 0.5804, 0.5849, 0.6077], ["Zr", 0.6208, 0.1202, 0.5673], ["Zr", 0.702, 0.9244, 0.8369], ["O", 0.8111, 0.0929, 0.5719], ["Zr", 0.3486, 0.4515, 0.7362], ["O", 0.6145, 0.6348, 0.814], ["O", 0.027, 0.6629, 0.7029], ["O", 0.6678, 0.9187, 0.7672], ["Zr", 0.9054, 0.4605, 0.8062], ["O", 0.8666, 0.9918, 0.8676], ["Zr", 0.612, 0.2573, 0.7991], ["O", 0.5221, 0.235, 0.6871], ["O", 0.732, 0.3958, 0.7964], ["O", 0.3726, 0.3905, 0.4764], ["O", 0.6978, 0.1817, 0.7438], ["O", 0.7913, 0.2509, 0.9071], ["O", 0.4856, 0.8169, 0.9552], ["O", 0.7511, 0.7708, 0.8877], ["O", 0.8268, 0.9506, 0.9645], ["Zr", 0.4257, 0.699, 0.8238], ["O", 0.0726, 0.1352, 0.5881], ["O", 0.3801, 0.8937, 0.4841], ["O", 0.0546, 0.1573, 0.677], ["Zr", 0.5411, 0.8282, 0.7258], ["O", 0.8733, 0.8518, 0.7092], ["O", 0.8368, 0.5864, 0.755], ["O", 0.0407, 0.5872, 0.8008], ["Zr", 0.6495, 0.7517, 0.5883], ["O", 0.1119, 0.7345, 0.6135], ["Zr", 0.4546, 0.6338, 0.6561], ["O", 0.3095, 0.6151, 0.6149], ["Zr", 0.9074, 0.4854, 0.6957], ["Zr", 0.9657, 0.7935, 0.6538], ["Zr", 0.8888, 0.8627, 0.9138], ["O", 0.6267, 0.9444, 0.593], ["O", 0.5381, 0.8395, 0.8482], ["O", 0.7735, 0.525, 0.5645], ["O", 0.4748, 0.5779, 0.8771], ["O", 0.8675, 0.8344, 0.8053], ["O", 0.337, 0.4584, 0.9567], ["Zr", 0.2467, 0.8953, 0.7303], ["Zr", 0.4102, 0.1324, 0.7247], ["O", 0.1192, 0.8952, 0.6822], ["O", 0.1278, 0.1048, 0.8382], ["O", 0.2778, 0.5889, 0.7015], ["O", 0.2824, 0.9378, 0.6001], ["O", 0.6541, 0.6644, 0.978], ["O", 0.0299, 0.9788, 0.5197], ["Zr", 0.6664, 0.6067, 0.881], ["O", 0.7199, 0.4479, 0.7007], ["O", 0.8149, 0.5141, 0.8653], ["O", 0.4755, 0.1151, 0.6081], ["O", 0.4465, 0.3752, 0.5764], ["O", 0.6504, 0.281, 0.6123], ["O", 0.6477, 0.1285, 0.9818], ["O", 0.9412, 0.5782, 0.6364], ["O", 0.5134, 0.4061, 0.7648], ["Zr", 0.6996, 0.2702, 0.6809], ["O", 0.8368, 0.7888, 0.5996], ["O", 0.526, 0.9964, 0.6995], ["O", 0.958, 0.3189, 0.5754], ["O", 0.8744, 0.3306, 0.6586], ["O", 0.3787, 0.8119, 0.6829], ["O", 0.0555, 0.8501, 0.8764], ["O", 0.8584, 0.8825, 0.4867], ["Zr", 0.1073, 0.281, 0.7234], ["O", 0.7957, 0.1072, 0.6697], ["Zr", 0.4216, 0.2941, 0.6325], ["Zr", 0.44, 0.9173, 0.9007], ["Zr", 0.1757, 0.7567, 0.9111], ["O", 0.4401, 0.4521, 0.6716], ["O", 0.3082, 0.035, 0.68], ["Zr", 0.272, 0.7648, 0.5783], ["O", 0.0922, 0.4246, 0.6862], ["O", 0.6117, 0.9921, 0.9032], ["O", 0.1606, 0.6361, 0.9824], ["O", 0.3224, 0.7918, 0.8699], ["O", 0.9301, 0.0645, 0.7701], ["O", 0.379, 0.0756, 0.8757], ["O", 0.4554, 0.7835, 0.5925], ["O", 0.3209, 0.5632, 0.7975], ["Zr", 0.9665, 0.7334, 0.7642], ["Zr", 0.1516, 0.293, 0.571], ["O", 0.2625, 0.9094, 0.9452], ["Zr", 0.4609, 0.9405, 0.6334], ["Zr", 0.9435, 0.4968, 0.5732], ["O", 0.2567, 0.2265, 0.6196], ["O", 0.5549, 0.3034, 0.8637], ["O", 0.6842, 0.7622, 0.5231]]}, "structure_after_r2scan": {"lattice_angstrom": [[11.106, 0.0, 0.0], [0.0, 11.106, 0.0], [0.0, 0.0, 29.975]], "sites_fractional": [["Si", 0.9765, 0.9643, 0.4683], ["Ge", 0.2567, 0.282, 0.4571], ["Si", 0.9625, 0.4809, 0.465], ["Ge", 0.2701, 0.7753, 0.4604], ["Si", 0.474, 0.9852, 0.4634], ["Ge", 0.7436, 0.274, 0.4668], ["Si", 0.4785, 0.4753, 0.4608], ["Ge", 0.7373, 0.7738, 0.4655], ["Si", 0.1083, 0.3867, 0.4161], ["Ge", 0.3719, 0.1282, 0.418], ["Si", 0.1151, 0.8734, 0.4179], ["Ge", 0.3822, 0.6282, 0.4178], ["Si", 0.6136, 0.373, 0.414], ["Ge", 0.8772, 0.1262, 0.4258], ["Si", 0.6073, 0.8806, 0.4156], ["Ge", 0.8653, 0.6294, 0.4211], ["Si", 0.9982, 0.2477, 0.3725], ["Ge", 0.2428, 0.0008, 0.3714], ["Si", 0.9975, 0.746, 0.3717], ["Ge", 0.2457, 0.5049, 0.3713], ["Si", 0.4988, 0.2446, 0.3694], ["Ge", 0.7488, 0.0037, 0.3734], ["Si", 0.5015, 0.7482, 0.3693], ["Ge", 0.7442, 0.5014, 0.3711], ["Si", 0.1223, 0.125, 0.3242], ["Ge", 0.3778, 0.375, 0.3242], ["Si", 0.1223, 0.625, 0.3242], ["Ge", 0.3778, 0.875, 0.3242], ["Si", 0.6223, 0.125, 0.3242], ["Ge", 0.8778, 0.375, 0.3242], ["Si", 0.6223, 0.625, 0.3242], ["Ge", 0.8778, 0.875, 0.3242], ["Si", 0.0027, 0.0, 0.2779], ["Ge", 0.2472, 0.25, 0.2779], ["Si", 0.0027, 0.5, 0.2779], ["Ge", 0.2472, 0.75, 0.2779], ["Si", 0.5027, 0.0, 0.2779], ["Ge", 0.7472, 0.25, 0.2779], ["Si", 0.5027, 0.5, 0.2779], ["Ge", 0.7472, 0.75, 0.2779], ["Si", 0.1223, 0.375, 0.2316], ["Ge", 0.3778, 0.125, 0.2316], ["Si", 0.1223, 0.875, 0.2316], ["Ge", 0.3778, 0.625, 0.2316], ["Si", 0.6223, 0.375, 0.2316], ["Ge", 0.8778, 0.125, 0.2316], ["Si", 0.6223, 0.875, 0.2316], ["Ge", 0.8778, 0.625, 0.2316], ["Si", 0.0027, 0.25, 0.1853], ["Ge", 0.2472, 0.0, 0.1853], ["Si", 0.0027, 0.75, 0.1853], ["Ge", 0.2472, 0.5, 0.1853], ["Si", 0.5027, 0.25, 0.1853], ["Ge", 0.7472, 0.0, 0.1853], ["Si", 0.5027, 0.75, 0.1853], ["Ge", 0.7472, 0.5, 0.1853], ["Si", 0.1223, 0.125, 0.1389], ["Ge", 0.3778, 0.375, 0.1389], ["Si", 0.1223, 0.625, 0.1389], ["Ge", 0.3778, 0.875, 0.1389], ["Si", 0.6223, 0.125, 0.1389], ["Ge", 0.8778, 0.375, 0.1389], ["Si", 0.6223, 0.625, 0.1389], ["Ge", 0.8778, 0.875, 0.1389], ["Si", 0.0024, 0.9998, 0.0925], ["Ge", 0.2541, 0.2444, 0.09], ["Si", 0.0079, 0.4931, 0.0922], ["Ge", 0.2541, 0.7472, 0.0925], ["Si", 0.502, 0.9979, 0.092], ["Ge", 0.7513, 0.2513, 0.0912], ["Si", 0.5055, 0.4971, 0.0918], ["Ge", 0.7539, 0.7487, 0.0927], ["Si", 0.1289, 0.3698, 0.0433], ["Ge", 0.3832, 0.1153, 0.04], ["Si", 0.1232, 0.8701, 0.0479], ["Ge", 0.3944, 0.6314, 0.0453], ["Si", 0.6235, 0.3728, 0.0428], ["Ge", 0.8925, 0.1353, 0.0448], ["Si", 0.6259, 0.8739, 0.0476], ["Ge", 0.8892, 0.6234, 0.0468], ["Si", 0.0406, 0.224, 0.9942], ["Ge", 0.232, 0.9927, 0.9955], ["Si", 0.0399, 0.7205, 0.0019], ["Ge", 0.2534, 0.5133, 0.0027], ["Si", 0.5321, 0.2218, 0.9965], ["Ge", 0.7444, 0.0162, 0.0068], ["Si", 0.5386, 0.735, 0.9977], ["Ge", 0.7422, 0.5212, 0.0016], ["O", 0.1591, 0.5922, 0.8814], ["O", 0.2449, 0.0184, 0.7526], ["O", 0.0004, 0.7716, 0.9528], ["Zr", 0.9026, 0.1579, 0.6182], ["Zr", 0.1319, 0.5577, 0.6485], ["Zr", 0.6236, 0.5096, 0.7544], ["Zr", 0.8737, 0.3717, 0.9083], ["O", 0.5838, 0.7674, 0.6562], ["O", 0.9587, 0.9467, 0.6138], ["O", 0.1118, 0.4497, 0.5928], ["Zr", 0.432, 0.4118, 0.9045], ["Zr", 0.6047, 0.1547, 0.8994], ["O", 0.6471, 0.0935, 0.8317], ["Zr", 0.2947, 0.1677, 0.8392], ["O", 0.2249, 0.7145, 0.5119], ["O", 0.2713, 0.2588, 0.7084], ["O", 0.9935, 0.3768, 0.8518], ["Zr", 0.8582, 0.9092, 0.5558], ["Zr", 0.1598, 0.4693, 0.832], ["O", 0.6674, 0.2663, 0.5203], ["O", 0.2754, 0.3399, 0.863], ["O", 0.5145, 0.6202, 0.7196], ["O", 0.8601, 0.3825, 0.4788], ["O", 0.9873, 0.2862, 0.9504], ["O", 0.088, 0.8308, 0.7728], ["Zr", 0.146, 0.0232, 0.6314], ["O", 0.1772, 0.3548, 0.7746], ["O", 0.9296, 0.344, 0.7476], ["O", 0.602, 0.4643, 0.9171], ["O", 0.4864, 0.2567, 0.9464], ["O", 0.007, 0.5342, 0.5124], ["O", 0.4144, 0.1603, 0.7864], ["Zr", 0.79, 0.0029, 0.7298], ["O", 0.554, 0.5143, 0.5044], ["Zr", 0.0087, 0.9641, 0.8168], ["Zr", 0.6033, 0.4205, 0.56], ["O", 0.1314, 0.1149, 0.9801], ["O", 0.3857, 0.7999, 0.7654], ["O", 0.5472, 0.0459, 0.5039], ["O", 0.192, 0.2405, 0.5083], ["O", 0.8298, 0.4918, 0.9542], ["O", 0.5621, 0.5665, 0.6064], ["Zr", 0.6048, 0.1046, 0.5637], ["Zr", 0.6896, 0.9099, 0.8341], ["O", 0.7934, 0.0729, 0.5675], ["Zr", 0.3203, 0.4345, 0.7349], ["O", 0.5903, 0.6181, 0.8095], ["O", 0.0112, 0.6513, 0.6997], ["O", 0.652, 0.9033, 0.7641], ["Zr", 0.8816, 0.4444, 0.8037], ["O", 0.8578, 0.9835, 0.862], ["Zr", 0.5869, 0.2387, 0.796], ["O", 0.5002, 0.2155, 0.6836], ["O", 0.7069, 0.3763, 0.7947], ["O", 0.3673, 0.3891, 0.4745], ["O", 0.6788, 0.1613, 0.7418], ["O", 0.7587, 0.2421, 0.9017], ["O", 0.4809, 0.7901, 0.9531], ["O", 0.7445, 0.7629, 0.8844], ["O", 0.8177, 0.9501, 0.9614], ["Zr", 0.4047, 0.6886, 0.8211], ["O", 0.0571, 0.1225, 0.5837], ["O", 0.3731, 0.8897, 0.4807], ["O", 0.0375, 0.1412, 0.672], ["Zr", 0.529, 0.8133, 0.7215], ["O", 0.8577, 0.8377, 0.707], ["O", 0.8136, 0.5689, 0.7512], ["O", 0.0164, 0.5718, 0.7978], ["Zr", 0.6335, 0.7322, 0.5887], ["O", 0.0905, 0.7142, 0.6098], ["Zr", 0.4334, 0.6146, 0.6535], ["O", 0.2876, 0.5968, 0.6132], ["Zr", 0.8834, 0.4612, 0.6925], ["Zr", 0.95, 0.7827, 0.6505], ["Zr", 0.8773, 0.8605, 0.9105], ["O", 0.6065, 0.9289, 0.5894], ["O", 0.5275, 0.8219, 0.8475], ["O", 0.755, 0.5235, 0.5628], ["O", 0.448, 0.5761, 0.8739], ["O", 0.8528, 0.8309, 0.8001], ["O", 0.3238, 0.4602, 0.9544], ["Zr", 0.2281, 0.863, 0.7248], ["Zr", 0.3825, 0.1112, 0.7204], ["O", 0.1017, 0.8821, 0.6765], ["O", 0.1372, 0.0848, 0.8343], ["O", 0.2556, 0.5757, 0.7003], ["O", 0.2625, 0.9176, 0.5945], ["O", 0.6453, 0.6427, 0.982], ["O", 0.014, 0.9554, 0.5207], ["Zr", 0.6443, 0.5995, 0.8776], ["O", 0.6972, 0.4223, 0.6985], ["O", 0.795, 0.5064, 0.8611], ["O", 0.4555, 0.0991, 0.6018], ["O", 0.4336, 0.3649, 0.5722], ["O", 0.63, 0.2634, 0.6092], ["O", 0.6378, 0.1244, 0.9801], ["O", 0.9218, 0.5546, 0.6346], ["O", 0.4876, 0.387, 0.7614], ["Zr", 0.679, 0.2454, 0.6786], ["O", 0.8148, 0.7734, 0.6023], ["O", 0.5075, 0.9776, 0.6952], ["O", 0.9373, 0.3038, 0.5718], ["O", 0.8525, 0.3079, 0.6554], ["O", 0.3637, 0.7913, 0.6778], ["O", 0.0439, 0.8431, 0.8733], ["O", 0.8455, 0.8945, 0.4773], ["Zr", 0.0826, 0.2593, 0.7218], ["O", 0.78, 0.0857, 0.668], ["Zr", 0.4076, 0.279, 0.6275], ["Zr", 0.4344, 0.9001, 0.9016], ["Zr", 0.1639, 0.7514, 0.9088], ["O", 0.4101, 0.4324, 0.6686], ["O", 0.2974, 0.0187, 0.6703], ["Zr", 0.2529, 0.7441, 0.5751], ["O", 0.0699, 0.4046, 0.6842], ["O", 0.6056, 0.9744, 0.903], ["O", 0.1542, 0.6385, 0.9815], ["O", 0.3079, 0.7901, 0.8679], ["O", 0.9293, 0.057, 0.7651], ["O", 0.3869, 0.0709, 0.8828], ["O", 0.4378, 0.7635, 0.5887], ["O", 0.2996, 0.5514, 0.7953], ["Zr", 0.9443, 0.717, 0.7603], ["Zr", 0.1339, 0.2808, 0.5678], ["O", 0.2593, 0.9053, 0.9453], ["Zr", 0.4407, 0.925, 0.6286], ["Zr", 0.9249, 0.482, 0.5705], ["O", 0.2416, 0.2167, 0.6155], ["O", 0.5139, 0.2797, 0.8588], ["O", 0.7078, 0.7765, 0.5247]]}, "definitions": "The barrier for holes is the channel's valence edge less the insulator's, and that for electrons is the insulator's conduction edge less the channel's. By our own rule, the glass's valence edge passes over one filled level for every 20 anions, which in oxides usually puts it 0.2 to 0.7 eV under the highest, and with nitrogen can put it further. Its conduction edge passes over up to as many empty levels that are spread over fewer than ten atoms.", "run_times": ["r²SCAN and HSE06 on the channel's crystal in our DFT code (8 atoms): 40 s on 16 vCPUs (AMD EPYC).", "melt, quench and vibrations of the glass with PET-MAD, 6 runs (99 atoms): 888 to 1,535 s each on 4 vCPUs (AMD EPYC, Intel Xeon).", "r²SCAN relaxation of the glass in our DFT code, 6 runs (99 atoms): 70 to 394 s each on 16 vCPUs (AMD EPYC, Intel Xeon).", "levels of the glass in our DFT code, once with HSE06 and twice with dielectric-dependent PBE0, 6 runs (99 atoms): 195 to 486 s each on 16 vCPUs (AMD EPYC, Intel Xeon).", "melt and quench of the insulator on the channel with PET-MAD, 10 runs (218 atoms): 767 to 2,512 s each on 16 vCPUs (AMD EPYC, Intel Xeon).", "r²SCAN relaxation of the stack in our DFT code, 10 runs (218 atoms): 187 to 926 s each on 16 vCPUs (AMD EPYC, Intel Xeon)."]}